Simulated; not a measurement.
{"material": "amorphous B₆₈H₃₂ at 1.877 g/cm³", "family": "covalent amorphous films", "design": {"base": "B", "second": "H", "second_percent": 32, "third": null, "third_percent": 0, "fourth": null, "fourth_percent": 0, "packing": 92}, "nominal_atomic_percent": {"B": 68.0, "H": 32.0}, "method": "One cell of this glass, which learned potentials quenched from the melt and DFT then relaxed. One cell's values scatter about the glass's. Springs hindered gas molecules from forming while it was hot, and where there is Si they also hinder any O from bonding to C or H. The density is an input. So fast a quench leaves far more dangling bonds than a real film has, and the composition may really crystallise or unmix. VASP then calculated the cells in r²SCAN+rVV10 at one k-point, without spin. A cell counts as relaxed if no force is over 0.15 eV/Å. A learned potential proposes how the ions follow a strain or a field, and directions in which it slides are pinned. That can leave one cell's modulus a fifth too high. The moduli are Voigt's averages, an upper bound. Neighbours are counted within 0.4 Å of the sum of their covalent radii but not across four-membered rings, and their means are over the atoms other than hydrogen. The mean bond length averages each kind of bond's median, and leaves out bonds to hydrogen. The formation energy is from the elements' crystals and molecules, whose runs had their own cutoff and k-meshes, with no correction. The electrons' responses are plain r²SCAN's. The spectrum is of independent electrons on a finer mesh, with the empty bands raised by HSE06's shift. The index is at 633 nm, from ε∞ in a finite field, with that spectrum's dispersion. A defect's absorption can pull a cell's index below √ε∞.", "check_against_measurements": {"summary": "Against measurements on deposited films, at their measured densities, this method's mean error, and its root-mean-square error in a change, were: Young's modulus 15% high and 31% (9 cases, and 4 with no value); index 31% high and 76% (10 cases, and 7 with no value); dielectric constant κ 4% low and 23% (13 cases, and 1 with no value). Over amorphous materials of all sorts, they were 1% high and 2% for 50 bond lengths, and 1% high and 13% for 53 coordination numbers. The index did no better than predicting no change. No formation energy or thermal conductivity was compared.", "properties": {"Young's modulus": {"bar": "missed, with an error in a change of 31%, against a bar of 22% and 143% for predicting no change", "least_change_taken_as_resolved": "37%"}, "dielectric constant κ": {"bar": "missed, with an error in a change of 23%, against a bar of 15% and 40% for predicting no change", "least_change_taken_as_resolved": "27%"}, "mean bond length": {"bar": "missed, with an error in a change of 2.7% among films, against a bar of 2% and 22% for predicting no change", "least_change_taken_as_resolved": "4%"}, "mean coordination number": {"bar": "missed, with an error in a change of 13% (15% among films), against a bar of 10% and 69% for predicting no change", "least_change_taken_as_resolved": "17%"}}, "failed": {"refractive index": "an error in a change of 76%, against a bar of 3.5% and 18% for predicting no change"}}, "atoms_in_the_cell": {"B": 87, "H": 41}, "density_g_per_cm3": 1.877, "youngs_modulus_gpa": 180.758, "mean_coordination": 6.046, "mean_bond_length_angstrom": 1.766, "formation_energy_ev_per_atom": 0.083, "pressure_gpa": 7.622, "bulk_modulus_gpa": 108.365, "shear_modulus_gpa": 73.961, "hse06_gap_between_levels_at_gamma_ev": 0.419, "failures": ["It gave no response to a field. Its ε∞ was very uneven or far too large, as a level in the gap can make it, and is left out."], "structure_from_the_learned_potential": {"cubic_cell_side_angstrom": 9.541, "positions_angstrom": {"B": [[4.996, 0.672, 7.994], [9.482, 1.777, 5.758], [6.24, 1.28, 1.139], [1.032, 7.759, 8.036], [0.315, 6.056, 8.06], [5.987, 8.175, 3.648], [0.882, 1.442, 4.252], [8.843, 5.883, 1.266], [8.621, 5.208, 9.195], [1.992, 5.578, 5.209], [8.618, 3.268, 5.567], [2.57, 1.67, 9.421], [3.287, 9.28, 1.932], [3.944, 7.196, 3.792], [3.647, 6.152, 5.118], [2.404, 1.152, 1.513], [2.955, 4.89, 7.988], [9.205, 5.328, 3.262], [0.527, 7.223, 1.261], [1.317, 8.215, 3.995], [8.888, 3.833, 3.933], [2.79, 8.129, 3.016], [8.414, 6.563, 4.2], [7.756, 1.789, 5.521], [5.364, 2.716, 0.502], [3.041, 8.316, 4.689], [2.911, 4.572, 2.942], [4.552, 5.283, 7.745], [7.584, 7.744, 8.035], [2.167, 3.552, 7.305], [7.317, 1.316, 3.865], [4.322, 2.231, 8.6], [9.084, 7.429, 7.322], [2.589, 9.43, 0.203], [4.929, 6.085, 6.274], [1.687, 5.136, 6.859], [7.686, 1.172, 2.065], [1.159, 8.492, 0.032], [4.148, 8.547, 0.725], [0.59, 3.073, 4.822], [3.173, 6.724, 0.832], [8.149, 9.394, 3.218], [5.436, 4.429, 6.57], [7.776, 6.148, 2.618], [9.187, 8.73, 0.793], [0.486, 2.798, 3.048], [6.05, 1.588, 8.978], [3.271, 0.726, 8.204], [4.193, 8.894, 8.66], [7.552, 7.769, 3.144], [0.651, 5.58, 0.27], [3.203, 6.217, 6.825], [4.037, 3.5, 7.415], [3.794, 5.323, 1.536], [0.341, 9.487, 3.511], [0.982, 1.238, 2.426], [2.648, 5.189, 0.059], [4.576, 3.369, 5.571], [1.391, 7.156, 2.686], [8.203, 7.437, 1.452], [5.6, 9.516, 0.084], [9.086, 8.795, 8.534], [8.713, 0.486, 4.785], [1.698, 6.889, 9.473], [1.754, 3.92, 5.61], [1.365, 4.059, 0.592], [1.507, 5.517, 3.223], [2.975, 6.43, 2.564], [3.622, 2.466, 1.093], [9.178, 0.328, 1.941], [9.195, 1.988, 1.621], [8.083, 2.84, 2.704], [3.037, 2.884, 5.999], [7.423, 6.534, 9.461], [2.863, 3.909, 1.366], [8.085, 6.14, 7.846], [3.725, 1.26, 2.56], [1.418, 3.978, 2.322], [0.64, 6.51, 4.204], [4.929, 4.965, 4.97], [5.065, 2.128, 2.053], [3.272, 4.339, 4.616], [1.473, 2.813, 8.659], [0.443, 2.593, 0.287], [4.983, 0.203, 1.902], [7.439, 3.038, 4.348], [7.713, 8.257, 0.067]], "H": [[0.201, 2.373, 8.537], [8.317, 4.062, 9.1], [2.975, 7.287, 7.2], [5.09, 2.416, 5.112], [5.811, 3.809, 0.465], [6.996, 1.455, 6.355], [5.628, 5.088, 4.037], [4.285, 7.919, 8.035], [6.462, 3.644, 4.253], [5.681, 9.099, 2.724], [2.625, 0.627, 7.224], [0.437, 5.178, 7.134], [5.084, 5.636, 8.729], [9.045, 0.349, 8.087], [6.717, 8.219, 7.398], [5.17, 7.138, 3.395], [6.552, 8.705, 0.288], [8.482, 4.005, 6.474], [5.406, 0.514, 6.896], [3.519, 9.114, 5.417], [2.952, 1.744, 5.752], [6.35, 6.158, 0.223], [1.955, 1.131, 4.646], [6.775, 5.522, 2.487], [7.809, 6.261, 5.17], [5.763, 8.696, 4.684], [7.51, 5.5, 7.059], [4.398, 7.265, 0.722], [5.378, 2.832, 2.938], [4.975, 5.274, 1.513], [7.026, 1.877, 8.369], [7.491, 3.592, 1.996], [8.649, 9.097, 5.519], [0.481, 1.398, 6.735], [1.799, 8.153, 5.219], [6.166, 1.088, 4.022], [6.511, 4.069, 6.866], [3.53, 1.469, 3.702], [1.67, 8.316, 7.227], [9.166, 7.622, 6.168], [5.596, 7.058, 6.31]]}}, "structure_relaxed_by_dft": {"cubic_cell_side_angstrom": 9.541, "positions_angstrom": {"B": [[4.985, 0.624, 7.892], [9.358, 1.77, 5.709], [6.199, 1.279, 1.072], [0.957, 7.758, 7.937], [0.204, 5.948, 7.934], [5.933, 8.078, 3.65], [0.779, 1.452, 4.242], [8.848, 5.853, 1.175], [8.59, 5.159, 9.101], [2.013, 5.544, 5.207], [8.466, 3.269, 5.57], [2.545, 1.591, 9.384], [3.279, 9.269, 1.906], [3.944, 7.185, 3.8], [3.612, 6.166, 5.149], [2.355, 1.154, 1.492], [2.846, 4.818, 7.986], [9.37, 5.207, 2.91], [0.512, 7.292, 1.228], [1.23, 8.219, 3.901], [8.715, 3.899, 3.964], [2.794, 8.119, 2.986], [8.538, 5.914, 4.164], [7.644, 1.77, 5.435], [5.247, 2.7, 0.44], [2.973, 8.208, 4.735], [2.966, 4.561, 2.923], [4.44, 5.203, 7.746], [7.521, 7.691, 7.987], [2.065, 3.462, 7.23], [7.21, 1.32, 3.787], [4.298, 2.173, 8.497], [9.039, 7.364, 7.223], [2.576, 9.402, 0.171], [4.888, 6.069, 6.306], [1.558, 5.055, 6.83], [7.641, 1.228, 1.999], [1.215, 8.411, 9.496], [4.133, 8.578, 0.674], [0.465, 3.101, 4.801], [3.184, 6.672, 0.844], [8.088, 9.461, 3.105], [5.405, 4.431, 6.556], [7.753, 6.182, 2.569], [9.184, 8.75, 0.699], [0.331, 2.887, 3.028], [6.002, 1.597, 8.919], [3.277, 0.68, 8.165], [4.278, 8.82, 8.61], [7.475, 7.846, 2.966], [0.657, 5.51, 0.079], [3.097, 6.18, 6.834], [3.983, 3.456, 7.377], [3.805, 5.3, 1.545], [0.263, 9.522, 3.437], [0.927, 1.308, 2.387], [2.554, 5.194, 0.064], [4.532, 3.34, 5.545], [1.389, 7.119, 2.641], [8.26, 7.39, 1.392], [5.633, 9.505, 9.541], [8.979, 8.762, 8.452], [8.632, 0.47, 4.728], [1.695, 6.844, 9.512], [1.67, 3.873, 5.593], [1.328, 4.019, 0.514], [1.634, 5.534, 3.289], [3.0, 6.413, 2.594], [3.541, 2.44, 1.109], [9.131, 0.382, 1.827], [9.121, 2.066, 1.584], [7.988, 2.904, 2.653], [3.019, 2.861, 5.927], [7.375, 6.476, 9.374], [2.784, 3.884, 1.373], [7.993, 6.101, 7.749], [3.668, 1.248, 2.567], [1.4, 4.043, 2.406], [0.631, 6.474, 4.15], [4.93, 4.981, 4.977], [5.011, 2.101, 2.004], [3.256, 4.293, 4.614], [1.418, 2.648, 8.541], [0.411, 2.577, 0.219], [4.959, 0.245, 1.899], [7.304, 3.031, 4.3], [7.695, 8.235, 0.009]], "H": [[0.116, 2.315, 8.53], [8.267, 4.013, 9.034], [2.824, 7.226, 7.29], [5.123, 2.41, 5.138], [5.71, 3.792, 0.41], [6.885, 1.407, 6.261], [5.647, 5.185, 4.067], [4.408, 7.824, 8.006], [6.303, 3.579, 4.187], [5.583, 9.039, 2.747], [2.638, 0.563, 7.178], [0.289, 5.04, 7.002], [4.984, 5.545, 8.732], [8.919, 0.308, 7.99], [6.662, 8.187, 7.354], [5.153, 7.086, 3.291], [6.601, 8.75, 0.393], [8.361, 3.96, 6.513], [5.362, 0.447, 6.781], [3.41, 8.954, 5.545], [2.935, 1.707, 5.715], [6.319, 6.125, 0.222], [1.85, 1.132, 4.647], [6.799, 5.504, 2.379], [7.816, 5.933, 5.099], [5.792, 8.558, 4.724], [7.419, 5.506, 6.934], [4.356, 7.273, 0.709], [5.341, 2.816, 2.881], [4.984, 5.21, 1.556], [6.979, 1.904, 8.31], [7.426, 3.68, 1.934], [8.533, 9.074, 5.448], [0.376, 1.413, 6.69], [1.647, 8.166, 5.145], [6.061, 1.048, 3.907], [6.469, 4.049, 6.867], [3.468, 1.406, 3.719], [1.557, 8.376, 7.126], [9.084, 7.541, 6.066], [5.566, 7.029, 6.362]]}}, "run_times": ["melt and quenches on learned NEPs in LAMMPS, and an anneal on PET-MAD-S 1.6, 6 runs (128 atoms): 6,451 to 11,211 s each on 4 vCPUs (AMD EPYC).", "r²SCAN+rVV10 relaxation in VASP, 3 runs (128 atoms): 349 to 990 s each on 16 vCPUs (AMD EPYC, Intel Xeon).", "r²SCAN response to a field in VASP, 2 runs (128 atoms): 824 to 919 s each on 16 vCPUs (AMD EPYC).", "r²SCAN+rVV10 force constants in VASP, 2 runs (128 atoms): 437 to 545 s each on 16 vCPUs (AMD EPYC, Intel Xeon).", "r²SCAN+rVV10 elastic constants in VASP, 3 runs (128 atoms): 683 to 773 s each on 16 vCPUs (AMD EPYC, Intel Xeon).", "HSE06 levels in VASP, 2 runs (128 atoms): 49 to 61 s each on 16 vCPUs (Intel Xeon).", "r²SCAN optical spectrum in VASP, 2 runs (128 atoms): 219 to 251 s each on 16 vCPUs (AMD EPYC)."]}